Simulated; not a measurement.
{"formula": "Cs2LiCeF6", "space_group": "Fm-3m", "property": "refractive index and optical absorption", "method": {"name": "r²SCAN+U by independent particles, moved to HSE06's gap, without excitons, local fields, phonons or spin–orbit coupling", "program": "dft", "known_error": "We have no test on magnets, and in our tests on 54 other crystals with direct gaps over 1.2 eV, it missed the refractive index measured below the gap by 3% on average."}, "notes": ["Spin–orbit coupling, which is left out, splits a partly filled f shell, and may change the gap and this spectrum markedly.", "The onsets share the error of HSE06's gap. We have no test on such magnets, and in our tests on 44 magnetic insulators of 3d metals HSE06 missed the measured gap by 0.7 eV on average.", "The remaining notes are on the crystal's structure and ground state.", "In our tests on UO₂, CeO₂ and CeF₃, the gap in r²SCAN+U was about 1 to 3 eV too narrow (against the measured gaps in Chen and Kaltsoyannis, J. Phys. Chem. C 126, 11426, 2022; Lukens et al., Chemical Science, 2023; and Itoh et al., Journal of Luminescence, 2009).", "r²SCAN+U can choose the wrong magnetic order, or give one to a crystal that really has none."], "caution": "Some of these results are doubtful; see the notes after them.", "values": {"refractive_index_at_long_wavelengths": 1.51, "electronic_permittivity": 2.28, "refractive_index_at_589_nm": 1.52, "abbe_number": 97, "onset_of_direct_absorption_at_1_per_μm_eV": 6.62, "onset_above_band_gap_eV": 1.54, "onset_of_direct_absorption_at_10_per_μm_eV": 6.68, "direct_absorption_at_589_nm_per_μm": 0, "efficiency_of_an_ideal_solar_cell_0.5_μm_thick_by_direct_absorption_percent": 0.0}, "structure": {"cell": {"a": 8.94}, "sites": [["Cs", "8c", 0.25, 0.25, 0.25], ["Li", "4a", 0, 0, 0], ["Ce", "4b", 0.5, 0.5, 0.5], ["F", "24e", 0.2422, 0, 0]], "relaxed_in": "r²SCAN+U (U = 1 eV on Ce)", "starting_structure": "a calculated one from the Materials Project"}, "ground_state": {"method": "r²SCAN+U", "program": "dft", "energy_above_hull_meV_per_atom": 50, "magnetic_order": "ferromagnetic", "kind_of_order_is_decided_in_this_method": false}, "notes_on_the_results": {"notes": ["Every transition is moved up by 2.71 eV, which makes the least direct gap 5.09 eV, as in HSE06. That is also its band gap.", "The transition across r²SCAN+U's least direct gap, at L, is forbidden or nearly so: its Kane energy 2|p|²/m is under 0.01 eV. No transition at that point up to 3.0 eV higher has a mean Kane energy of 1 eV.", "Direct absorption that is under 1 per μm, but can still matter in a thick piece, begins at the least direct gap of 5.09 eV.", "Up to 12 eV, the mean ε₂, smoothed by 0.1 eV, has peaks of 0.60 at 6.8 eV and 2.8 at 11.9 eV.", "The shift exceeds the gap that it corrects, so the strength of the absorption near the edge is uncertain. Where that absorption is strong, the index is uncertain too, even at long wavelengths. In a magnet one shift for all transitions is crude, and those within an ion's own shell, which colour many such crystals, are missing. r²SCAN+U misplaces the f levels of Ce, so the transitions from or to them are unreliable.", "The remaining notes are on the crystal's structure and ground state.", "The magnetic order is undecided, since the lowest states are too close to rank with confidence."]}, "run_times": {"this_property": ["HSE06 single point with band energies (10 atoms, 4×4×4 k-mesh, bands at 1 k-point, spin-polarised): 28 s on 16 vCPUs (AMD EPYC).", "r²SCAN+U single point with independent-particle optics, 2 runs (10 atoms, 6×6×6 k-mesh, spin-polarised): 37 s (1 k-point for the optics, 28 empty bands) and 6.6 min (48 empty bands, k·p interpolation between the k-points) on 4 vCPUs (Intel Xeon).", "Together these used 36 vCPU-minutes."]}}